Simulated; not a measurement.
{"step": "CHNCHC* → CCHNC* + H*", "face": "CoSi(100)", "about": "Part of a network of reactions for the thermal atomic layer deposition of CoSi on itself. The slab was cut from the crystal at rev-vdW-DF2's lattice (a = 4.419 Å), and is 7.5 Å thick, with its lowest 50% of atoms held and Co and Si outermost. In rev-vdW-DF2 it had the lowest surface energy, by only 1 to 3%, of 29 endings of 6 low-index faces that aren't polar, each in its smallest cell, at chemical potentials midway between those of the film's equilibria with its two neighbouring solids. In rev-vdW-DF2's tests of this slab with Cl, CO and an adatom, a finer k-mesh than the energies' moved an energy of adsorption by up to 0.008 eV (0.5%), a wider cell (where the site was the same) by 0.005 eV (0.3%), and more held layers by 0.01 eV (0.7%), where the percentages are of those energies' mean size. The clean slab has no moment in rev-vdW-DF2, but r²SCAN+rVV10 has a magnetic state that is 20 meV an atom lower, which isn't used.", "method": "Plane-wave PAW DFT in our DFT code. rev-vdW-DF2 made the structures and vibrations, from starts that learned potentials proposed, and r²SCAN+rVV10, optB88-vdW and RPBE are single points on those structures. optB88-vdW is close kin to rev-vdW-DF2, so their agreement shows little, and RPBE has no dispersion, so it binds large fragments too weakly. A star marks what is adsorbed. Each fragment is alone in its cell on a clean face, where a film that grows is crowded and rough. Energies are electronic, with no zero-point energy unless they say so. The slab is Co48Si48, with its lowest 48 atoms held, in a cell of 1.17 nm² by 22.5 Å, with a dipole correction. Its k-mesh is 2×2 shifted for structures and 3×3 for energies, which are extrapolated from a Gaussian smearing of 0.2 eV. Each energy had a search for lower electronic states. rev-vdW-DF2's also tested for a magnet, and the other methods have spin only where it found one. Wavenumbers are with the slab held still, so by the reduced mass the stretch of a bond to one of its atoms is too low, by up to about half where that atom is much the lighter. Reactants and products are each at their lowest found, and apart, from runs that aren't among those timed here. Atoms count as bonded within 1.22 times the sum of their covalent radii plus 0.1 Å, and hollows of different stacking aren't told apart.", "search": "The learned potential PET-MAD began 18 scans and 40 guesses with the bonds half made, and refined the lowest, which it also tried at 24 other places. Another learned potential climbed from 32 copies of the lowest tops. DFT tried 4 of the lowest paths, and a lower one may exist. Moves between sites and conformers are taken to be faster than the step. One calculator jumped between all these structures, which is the likely cause of any warning on its trajectory's energy.", "known_errors": ["Against 15 barriers of small molecules on Ru, Rh, Ir and NiAl, derived from measurements (three are those of functionals that match molecular beams, one of them RPBE), the mean absolute error was 0.41 eV (46% of the mean size) in rev-vdW-DF2, 0.50 (55%) in r²SCAN+rVV10, 0.35 (39%) in optB88-vdW and 0.16 (18%) in RPBE. On average rev-vdW-DF2 put the 7 from the gas 0.56 eV (77%) too low, the 5 splittings on the surface 0.29 eV (31%) too low and the 3 recombinations 0.28 eV (22%) too high. In rev-vdW-DF2, 29 differences between them of over 0.2 eV (0.87 on average) were 58% off, and 86% had the right sign. So rev-vdW-DF2 missed our pass mark (0.2 eV and 25%, with differences under 50% off and 85% right in sign). RPBE met it. Trends between faces are barely tested. No measured case had a halogen, a precursor or a large ligand, or was on Mo or a silicide.", "A random 162 steps were searched again on PET-MAD alone, about three times as hard and from another seed. In rev-vdW-DF2 its top was over 0.1 eV lower (about 14% of a typical barrier) in 24, and that much higher in 11. Only 10 of the lower ones were converged saddles that lead to the products, and those were at most 0.5 eV lower.", "As a test of the program alone, VASP made r²SCAN+rVV10 single points on the same structures for 1099 steps of smaller fragments without spin. Its barriers differed from our DFT code's by a mean 0.004 eV (0.6% of their mean size), and by at most 0.03."], "outcome": "The top is a saddle that was converged on DFT's forces, with a negative curvature along its mode. DFT relaxations from its two sides gave the structures before and after it. Those could stop at 0.05 eV/Å, so either may be a shelf and no true minimum.", "top_above_the_reactants_eV": {"rev-vdW-DF2": 0.99, "r²SCAN+rVV10": 1.12, "optB88-vdW": 1.02, "RPBE": 0.87, "range": "0.25 eV, 25% of their mean size (0.13 eV without RPBE)"}, "reaction_energy_eV": {"rev-vdW-DF2": 0.49, "r²SCAN+rVV10": 0.61, "optB88-vdW": 0.49, "RPBE": 0.32, "range": "0.29 eV, 61% of their mean size (0.12 eV without RPBE)", "signs": "agree"}, "rates": {"about": "By transition-state theory, at kT/h over the highest in free energy of the top and the two sides, with no tunnelling, diffusion or count of equivalent paths. Where two fragments meet, a constant is per site, and is to be multiplied by both coverages. The adsorbate's atoms vibrate harmonically on a rigid slab, with imaginary modes and those under 50 cm⁻¹ raised to that, which understates the entropy of what is loosely bound.", "°C": [200, 300, 400], "forward": {"rev-vdW-DF2_zero_point_change_to_the_top_eV": -0.17, "rev-vdW-DF2_prefactor_over_the_top_at_300_°C_per_s": "2.6e+13", "log10_rate_constant_per_s": {"rev-vdW-DF2": [4.5, 6.2, 7.3], "r²SCAN+rVV10": [3.1, 5.0, 6.4], "optB88-vdW": [4.2, 5.9, 7.1], "RPBE": [5.8, 7.3, 8.3], "range": [2.7, 2.3, 1.9], "range_without_RPBE": [1.4, 1.2, 0.9]}}, "backward": {"rev-vdW-DF2_zero_point_change_to_the_top_eV": -0.03, "rev-vdW-DF2_prefactor_over_the_top_at_300_°C_per_s": "8.8e+12", "log10_rate_constant_per_s": {"rev-vdW-DF2": [7.8, 8.8, 9.4], "r²SCAN+rVV10": [7.8, 8.8, 9.4], "optB88-vdW": [7.6, 8.5, 9.2], "RPBE": [7.4, 8.4, 9.1], "range": [0.4, 0.4, 0.3], "range_without_RPBE": [0.2, 0.3, 0.2]}}}, "in_rev-vdW-DF2": {"apart": {"CHNCHC*": "C to 2 Co and 2 Si; N to 1 Co; C to 1 Co and 1 Si", "CCHNC*": "C to 2 Co and 1 Si; C to 1 Co (×2)", "H*": "H to 1 Co and 1 Si"}, "along_the_path": {"before": {"eV_against_the_top_on_the_structures_mesh": -0.28, "parting_C5–H6_Å": 1.11, "bonded": "C to 2 Co and 1 Si; C to 1 Co and 1 Si"}, "top": {"eV_against_the_top_on_the_structures_mesh": 0.0, "parting_C5–H6_Å": 1.65, "bonded": "C to 2 Co and 1 Si; C to 1 Co and 2 Si; H to 1 Co"}, "after": {"eV_against_the_top_on_the_structures_mesh": -0.09, "parting_C5–H6_Å": 2.22, "bonded": "C to 2 Co and 1 Si; C to 1 Co and 2 Si; H to 1 Co"}}, "at_the_top": {"bonds_to_the_slab_Å": {"C1–Si(s)": [1.83], "C1–Co(s)": [1.94, 1.99], "C5–Co(s)": [1.85], "C5–Si(s)": [1.93, 2.42], "H6–Co(s)": [1.52]}, "own_bonds_Å": {"C1–C2": 1.43, "C2–H3": 1.09, "C2–N4": 1.32, "N4–C5": 1.3}, "bader_charge_e": -1.88, "bader_charges_e": {"C1": -1.07, "C2": 0.58, "H3": 0.07, "N4": -1.22, "C5": -0.17, "H6": -0.06}, "work_function_eV": {"clean": 4.79, "with_it": 4.74}, "d_band_centre_of_the_bonded_atoms_when_clean_eV": -1.15, "largest_move_of_a_slab_atom_Å": 0.26, "wavenumbers_cm-1": "602i 144 276 304 366 388 422 464 478 521 710 834 1165 1205 1349 1453 1870 3046", "structure_Å": "C1 0.00 0.00 0.92; C2 0.71 0.24 2.14; H3 0.32 -0.11 3.10; N4 1.89 0.84 2.15; C5 2.48 1.47 1.18; H6 4.06 1.70 1.59; Co(s) 0.24 1.01 -0.77; Si(s) -1.56 -0.51 0.10; Co(s) 0.83 -1.44 -0.07; Si(s) 2.37 0.07 -0.78; Si(s) 1.68 2.82 0.07; Co(s) 3.97 1.51 0.08"}}, "run_times": ["a search for a fragment's poses with the learned potential PET-MAD (102 atoms): 1,032 s on 16 vCPUs (AMD EPYC).", "a search for a step's saddles with the learned potential PET-MAD (102 atoms): 1,522 s on 16 vCPUs (AMD EPYC).", "rev-vdW-DF2 search for a saddle and its ends in our DFT code, with the learned potential PET-MAD choosing the steps, 2 runs (102 atoms): 545 to 911 s each on 16 vCPUs (AMD EPYC).", "rev-vdW-DF2 relaxation of a slab in our DFT code (96 atoms): 26 s on 16 vCPUs (AMD EPYC).", "rev-vdW-DF2 single point on a slab in our DFT code, with a search for lower electronic states, 3 runs (96 to 102 atoms): 20 to 510 s each on 16 vCPUs (AMD EPYC).", "r²SCAN+rVV10 single point on a slab in our DFT code, with a search for lower electronic states, 2 runs (96 to 102 atoms): 140 to 315 s each on 16 vCPUs (AMD EPYC).", "optB88-vdW single point on a slab in our DFT code, with a search for lower electronic states, 2 runs (96 to 102 atoms): 38 to 88 s each on 16 vCPUs (AMD EPYC).", "RPBE single point on a slab in our DFT code, with a search for lower electronic states, 2 runs (96 to 102 atoms): 33 to 61 s each on 16 vCPUs (AMD EPYC).", "searches for saddles and their ends with a learned potential, and not DFT (102 atoms): 21 s on one shared H100.", "rev-vdW-DF2 force constants of an adsorbate by finite differences in our DFT code (102 atoms): 975 s on 16 vCPUs (AMD EPYC)."]}